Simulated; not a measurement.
{"formula": "YMn4Ga8", "space_group": "I4/mmm", "property": "orbital make-up of the electronic states", "method": {"name": "r²SCAN, with Löwdin's projections of the states", "program": "our DFT code", "known_error": "In our tests on 61 crystals, our DFT code and VASP agreed within 0.05 eV on a centre and 1 point on a share nine times in ten, but another choice of orbitals often changes a share by 10 to 60% of itself, and typically moves a centre by 0.1 eV, or by 0.3 for an early metal's d and 0.7 for a metal's p."}, "notes": ["Our DFT code projects the states on free atoms' orbitals, made orthogonal by Löwdin's method, and our own script averages over energy, so counts and shares are approximate.", "A shell's centre is the mean energy of the middle 80% of its filled states, over all its element's atoms, and its marks are the means around their 10% and 90% points. Its count includes its share of the bonds, so a formally empty shell has one too.", "Energies are from the Fermi level, and states are counted down to −12 eV, or −17 for Y 4d, Ga 4s and Ga 4p. A shell may have gaps between its marks, so its centre is a mean and needn't be a level. Weight in a distant band can pull a mark far out, and the centre too.", "Densities of states are of both spins, and are converged to about 5%, except beside narrow peaks and in dips. Those at the Fermi level are averaged over about 0.1 eV, so beside a steep edge they take in its tail.", "The rest of the states lies in shells that aren't named, such as most elements' outer s, or in no orbital, as between the atoms. Most metals' empty p shells aren't projected on, so their neighbours' counts and shares take in part of that weight.", "The d shell of Y is wide enough to take in part of the neighbours' states, so its weight in the filled states and at the Fermi level can be too high.", "The remaining notes are on the crystal's structure and ground state.", "A non-collinear magnetic order, of which none was calculated, may be lower.", "r²SCAN can give a metal moments that are too large, or that the real one lacks, and can choose the wrong order."], "caution": "The crystal's structure or ground state is in some doubt; see the notes after the results.", "structure": {"cell": {"a": 8.827, "c": 5.311}, "sites": [["Y", "2a", 0, 0, 0], ["Mn", "8f", 0.25, 0.25, 0.25], ["Ga", "8i", 0.3397, 0, 0], ["Ga", "8j", 0.2704, 0.5, 0]], "relaxed_in": "r²SCAN", "starting_structure": "a calculated one from the Alexandria database"}, "values": {"filled_shells": {"Y 4d": {"electrons_per_atom": 2.2, "centre_eV": -2.71, "lower_mark_eV": -7.2, "upper_mark_eV": -0.5}, "Mn 3d": {"electrons_per_atom": 5.7, "centre_eV": -2.71, "lower_mark_eV": -4.5, "upper_mark_eV": -0.8}, "Ga 4s": {"electrons_per_atom": 1.1, "centre_eV": -6.81, "lower_mark_eV": -10.3, "upper_mark_eV": -2.2}, "Ga 4p": {"electrons_per_atom": 2.3, "centre_eV": -3.95, "lower_mark_eV": -8.7, "upper_mark_eV": -1.0}}, "states_at_the_fermi_level_per_eV_per_atom": 0.44, "mean_states_per_eV_per_atom_in_ranges_from_the_fermi_level": {"−1.5 to 0 eV": 0.48, "−0.3 to 0 eV": 0.43, "0 to 0.3 eV": 0.44, "0 to 1.5 eV": 0.56}, "shares_at_the_fermi_level_percent": {"Mn 3d": 51, "Ga 4p": 27, "Y 4d": 8, "Ga 4s": 7, "the rest": 6}, "states_at_the_fermi_level_per_eV_per_atom_of_its_element": {"Y 4d": 0.49, "Mn 3d": 0.74, "Ga 4s": 0.051, "Ga 4p": 0.2}}, "ground_state": {"method": "r²SCAN", "program": "our DFT code", "energy_above_hull_meV_per_atom": 48, "magnetic_order": "antiferromagnetic"}, "notes_on_the_results": {"notes": ["Within 1.5 eV of the Fermi level the density of states, per eV and atom and averaged over about 0.1 eV, is highest (0.66) at +1.25 eV. Within 1.5 eV of the Fermi level it is lowest (0.42) at −0.15 eV.", "The remaining notes are on the crystal's structure and ground state.", "In its magnetic order, a distortion shifts atoms by up to 0.05 Å, which is averaged out in the structure that is given."]}, "run_times": {"this_property": ["Our DFT code, r²SCAN single point with density of states (26 atoms, 6×6×6 k-mesh, 11×11×11 k-mesh for the density of states, spin-polarised): 19 min on 16 vCPUs (AMD EPYC)."]}}